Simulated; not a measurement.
{"formula": "LaNi2Cu9", "space_group": "I4_1/amd", "property": "optical response and colour of a metal", "method": {"name": "r²SCAN", "program": "dft", "known_error": "In our tests on 21 metals, its reflectance near 633 nm missed the measured one by 4 percentage points in the median, but by 19 to 28 in copper, TiN and AuAl₂, and in an earlier test by 38 in VN."}, "notes": ["The spectrum is that of independent particles, without local fields or spin–orbit coupling. The free electrons' damping isn't calculated, but taken as 0.1 eV. The transitions between bands are smeared by 0.1 eV, and their lifetimes, which would smooth peaks and dips, are left out.", "A reflectance is a flat surface's at normal incidence, and the colour is that of its mirror reflection in daylight. They and ε are means over polarisations. The film is free-standing and has that mean ε, and the sunlight is AM1.5G. The sphere is far smaller than the wavelength, and a value for a range is a mean over photon energy.", "r²SCAN puts the filled d bands of Cu too high, so any transitions from them begin too low, in a true metal by some tenths of an eV. r²SCAN misplaces the f levels of La, so the transitions from or to them are unreliable.", "The lowest plasmon is taken as the first energy at which ε₁ rises through zero with an ε₂ under 2, or under 5 if that zero is sharp. The strongest peak of energy loss can lie far higher. Over 8 eV ε₁ often grazes zero, so the plasmon can be many eV wide, and another zero could have counted. Its energy hasn't been tested against measurement."], "structure": {"origin_choice": 2, "cell": {"a": 9.97, "c": 6.451}, "sites": [["La", "4a", 0, 0.75, 0.125], ["Ni", "8d", 0, 0, 0.5], ["Cu", "4b", 0, 0.25, 0.375], ["Cu", "32i", 0.1244, 0.0446, 0.1886]], "relaxed_in": "r²SCAN", "starting_structure": "a calculated one from the Alexandria database"}, "values": {"unscreened_plasma_energy_of_free_electrons_eV": 3.42, "least_unscreened_plasma_energy_over_polarisations_eV": 3.29, "polarisation_of_plasmon_and_onset": "along c", "lowest_plasmon_eV": 10.27, "interband_onset_eV": null, "reflectance_percent": {"450 nm": 58, "550 nm": 59, "633 nm": 63, "650 nm": 64}, "permittivity_at_633_nm": {"ε1": -8.5, "ε2": 20}, "interband_ε2": {"0.5 eV": 102, "0.75 eV": 51, "1 eV": 33, "1.25 eV": 28, "1.5 eV": 27, "2 eV": 19, "3 eV": 12, "5 eV": 5.7}, "plasmonic_quality_−ε1/ε2_at_633_nm": 0.43, "colour_CIELAB": {"L*": 82, "a*": 2, "b*": 2, "C*": 3}, "sunlight_absorbed_by_an_opaque_piece_percent": 34, "daylight_through_a_10_nm_film_percent": 24, "width_of_hyperbolic_range_eV": 0.0, "absorption_of_a_small_sphere_in_water_um2_per_um3": {"400 to 700 nm": 17, "700 to 1350 nm": 4.8}, "mean_interband_ε2_from_800_to_2500_nm": 43}, "ground_state": {"method": "r²SCAN", "program": "dft", "energy_above_hull_meV_per_atom": 49, "magnetic_order": "none"}, "notes_on_the_results": {"notes": ["The free electrons' plasma energy is 3.42 eV (3.3 across c and 3.7 along c). The plasmon is given for light polarised along c, where the crystal conducts best. That polarisation's ε₁ first rises through zero at 8.35 eV, but with an ε₂ of 2.3 that is too damped to count as a plasmon. With such a loss a zero counts only if its width is under a fifth of its energy, and this one's width is more than that energy. The lowest zero that is sharp, or has little loss, is the plasmon at 10.27 eV.", "For light polarised along c, the ε₂ of the transitions between bands is already over 1 at 0.3 eV, the lowest energy that is looked at, so no onset is given. A clear window, in which it stays under 1 just above the plasmon, is looked for only where the plasmon lies under 5 eV.", "The absorption of a small sphere of it in water has no strong, clear peak between 0.5 and 5 eV, but rises to 87 μm² per μm³ by 5 eV. The sphere's plasmon needs ε₁ near −3.5 and a small ε₂."]}, "run_times": {"this_property": ["r²SCAN single point with independent-particle optics (24 atoms, 180 k-points, 90-point k-mesh for the optics, 365 bands, k·p interpolation between the k-points): 6.5 min on 4 vCPUs (Intel Xeon)."]}}